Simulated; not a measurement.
{"formula": "BaPuTiO6", "space_group": "P-31c", "property": "effective masses", "method": {"name": "r²SCAN without spin–orbit coupling or phonons, as the bare bands' conductivity masses, averaged over each edge's carriers at 300 K", "program": "The DFT code and BoltzTraP2 26.3.1"}, "notes": ["A carrier's mass is the harmonic mean over directions.", "The distance to the next band is the least at one k-point, among the states within 0.1 eV of the edge.", "A density-of-states mass is that of one band with both spins which would hold as many carriers.", "The moments are held in their order, which a real crystal may have lost at 300 K. Another order, even of nearly the same energy, can halve or double a heavy mass.", "Values are capped at 50 mₑ. A heavier mass is only rough, and the interpolation's noise can make it far too light.", "In reality an actinide's 5f bands are much changed by spin–orbit coupling and by correlation, which are left out, so the figures for any edge that is made of them are only a rough guide.", "The remaining notes are on the crystal's structure and ground state.", "A partly filled 5f shell has several states in r²SCAN, and a calculation can end in one that is up to 0.1 eV per atom above the lowest, with another gap and another ranking of the magnetic orders.", "r²SCAN puts the filled 5f levels of plutonium too high and the empty ones too low, so the real gap may be much wider than r²SCAN's, as it was by 1.5 to 2 eV in our tests of three dioxides.", "The ground state's two gaps alone don't show whether spin–orbit coupling has inverted the bands.", "With spin–orbit coupling a gap in r²SCAN is usually too narrow, unless the bands are inverted, so it needn't be nearer the real one than the gap without.", "r²SCAN can choose the wrong magnetic order, or give one to a crystal that really has none."], "caution": "Some of these results are doubtful; see the notes after them.", "structure": {"cell": {"a": 5.417, "c": 11.345}, "sites": [["Ba", "2b", 0, 0, 0], ["Pu", "2c", "1/3", "2/3", 0.25], ["Ti", "2d", "2/3", "1/3", 0.25], ["O", "12i", 0.0117, 0.3897, 0.6529]], "relaxed_in": "r²SCAN", "starting_structure": "a calculated one from the Alexandria database"}, "values": {"electron_mass_mₑ": 15, "electron_masses_by_direction_mₑ": {"in the ab plane": 11, "along c": "over 50"}, "electron_density_of_states_mass_mₑ": 10, "effective_density_of_conduction_states_at_300_K_per_cm3": 8.4e+20, "conduction_bottom_at": "Γ", "distance_to_the_next_conduction_band_of_its_spin_eV": 0.0, "distance_to_the_conduction_bottom_of_the_other_spin_eV": 0.66, "hole_mass_mₑ": 4.5, "hole_masses_by_direction_mₑ": {"in the ab plane": 3.5, "along c": 10}, "hole_density_of_states_mass_mₑ": 2.4, "effective_density_of_valence_states_at_300_K_per_cm3": 9.5e+19, "valence_top_at": "Γ", "distance_to_the_next_valence_band_of_its_spin_eV": 0.0, "distance_to_the_valence_top_of_the_other_spin_eV": 1.18}, "ground_state": {"method": "r²SCAN", "program": "dft", "energy_above_hull_meV_per_atom": 79, "magnetic_order": "ferromagnetic", "kind_of_order_is_decided_in_this_method": false}, "notes_on_the_results": {"notes": ["Spin–orbit coupling, which is left out, takes much of r²SCAN's gap, so the real masses may be far from these, and even several times lighter.", "Electrons, whose edge lies at Γ: 10.8 mₑ in the ab plane and 59 along c, with a harmonic mean of 14.9. Their density-of-states mass, that of one band with both spins which would hold as many carriers as all their valleys do, is 10.4 mₑ. Two bands of one spin meet at the edge, to within 5 meV. The other spin's edge lies about 0.66 eV higher.", "HSE06 puts the conduction bottom at M, so the electrons' masses may differ from these.", "HSE06 puts the valence top at M, so the holes' masses may differ from these.", "The gap of these bands, 0.68 eV, is well under HSE06's, 2.59, so their edges may be other states than the real ones, or have other shapes.", "The remaining notes are on the crystal's structure and ground state.", "The ground state's moments on plutonium are the spins alone, without the orbital moments that spin–orbit coupling brings. The real moments on plutonium, and their order, may be quite different, or they may vanish.", "The magnetic order is undecided, since the lowest states are too close to rank with confidence.", "The gap depends on the order: in r²SCAN and on the same k-points, another state, with opposed spins and no net moment, has a gap that is 0.08 eV wider."], "on_the_method": {"known_error": "We have no test on magnets or on bands as narrow as its electrons' and holes', whose masses depend strongly on the functional, and whose real carriers often hop as small polarons."}}, "run_times": {"this_property": ["r²SCAN single point with band energies, 5 runs (18 atoms, 196 k-points, spin-polarised): from 19 s (bands at 3 k-points) to 1.8 min (bands at 320 k-points) on 16 vCPUs (Intel Xeon), summing to 5.2 min.", "BoltzTraP2, band interpolation and Boltzmann transport (18 atoms, 8 bands, 68 irreducible k-points): 5 s on 4 vCPUs (AMD EPYC).", "Together these used 84 vCPU-minutes."]}}